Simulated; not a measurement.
{"formula": "Sr3RhTiO7", "space_group": "I4mm", "property": "electric field gradients and quadrupole couplings", "method": {"name": "r²SCAN", "program": "dft", "known_error": "In our tests on 74 crystals, none a known magnet or with a U, 83 quadrupole couplings lay typically 10% from the measured ones, but small ones can be far off, and in four salts with nearly degenerate d orbitals Fe's Mössbauer splittings were mostly 1.6 to 3 times too large."}, "notes": ["The gradients are for atoms at rest. Vzz is the tensor's principal value of largest size. A coupling is the size of eQVzz/h, for the isotope's tabulated quadrupole moment Q (Stone, IAEA, INDC(NDS)-0833, 2021). A site's number counts its element's sites in the structure's order.", "The gradients are those of the magnetic state, whose order, uneven filling of the orbitals or slight distortion can give a site a gradient or an asymmetry that the structure's symmetry forbids. Where it makes a site's atoms differ, the largest is given. An NQR line leaves out the hyperfine field of that order, which would split it.", "The remaining notes are on the crystal's structure and ground state.", "Without a U, r²SCAN can turn an insulating oxide or halide with moments into a metal.", "r²SCAN can give a metal moments that are too large, or that the real one lacks, and can choose the wrong order."], "caution": "The crystal's structure or ground state is in some doubt; see the notes after the results.", "structure": {"cell": {"a": 3.905, "c": 20.404}, "sites": [["Sr", "2a", 0, 0, 0], ["Sr", "2a", 0, 0, 0.1835], ["Sr", "2a", 0, 0, 0.3689], ["Rh", "2a", 0, 0, 0.7819], ["Ti", "2a", 0, 0, 0.5863], ["O", "2a", 0, 0, 0.4908], ["O", "2a", 0, 0, 0.6828], ["O", "2a", 0, 0, 0.8808], ["O", "4b", 0, 0.5, 0.0874], ["O", "4b", 0, 0.5, 0.2801]], "relaxed_in": "r²SCAN", "starting_structure": "a calculated one, made by putting other elements into a structure from the Materials Project or the Crystallography Open Database and relaxing it with the learned potential PET-OMat"}, "values": {"sites": {"Sr1": {"Vzz_1e21_V_per_m2": -3.83, "asymmetry": 0.0, "isotope": "87Sr", "quadrupole_coupling_size_MHz": 28.2, "highest_NQR_line_MHz": 4.71}, "Sr2": {"Vzz_1e21_V_per_m2": 1.53, "asymmetry": 0.0, "isotope": "87Sr", "quadrupole_coupling_size_MHz": 11.3, "highest_NQR_line_MHz": 1.88}, "Sr3": {"Vzz_1e21_V_per_m2": -4.09, "asymmetry": 0.0, "isotope": "87Sr", "quadrupole_coupling_size_MHz": 30.2, "highest_NQR_line_MHz": 5.03}, "Rh": {"Vzz_1e21_V_per_m2": -5.89, "asymmetry": 0.0}, "Ti": {"Vzz_1e21_V_per_m2": 0.11, "asymmetry": 0.0, "Vzz_axis": "along c (towards a neighbouring O)", "isotope": "49Ti", "quadrupole_coupling_size_MHz": 0.677, "highest_NQR_line_MHz": 0.145}, "O1": {"Vzz_1e21_V_per_m2": 0.06, "asymmetry": 0.0, "isotope": "17O", "quadrupole_coupling_size_MHz": 0.038, "highest_NQR_line_MHz": 0.012}, "O2": {"Vzz_1e21_V_per_m2": 8.68, "asymmetry": 0.0, "isotope": "17O", "quadrupole_coupling_size_MHz": 5.37, "highest_NQR_line_MHz": 1.61}, "O3": {"Vzz_1e21_V_per_m2": 9.82, "asymmetry": 0.0, "isotope": "17O", "quadrupole_coupling_size_MHz": 6.08, "highest_NQR_line_MHz": 1.82}, "O4": {"Vzz_1e21_V_per_m2": 1.52, "asymmetry": 0.67, "isotope": "17O", "quadrupole_coupling_size_MHz": 0.94, "highest_NQR_line_MHz": 0.263}, "O5": {"Vzz_1e21_V_per_m2": 13.6, "asymmetry": 0.03, "isotope": "17O", "quadrupole_coupling_size_MHz": 8.44, "highest_NQR_line_MHz": 2.53}}}, "ground_state": {"method": "r²SCAN", "program": "dft", "energy_above_hull_meV_per_atom": 13, "magnetic_order": "ferromagnetic", "kind_of_order_is_decided_in_this_method": false}, "notes_on_the_results": {"notes": ["At Sr1, Sr2, Sr3, Rh, O1, O2, O3, O4 and O5, a coarser mesh of k-points may change the gradient by up to a quarter, or by 0.04 × 10²¹ V/m² where it is small.", "The remaining notes are on the crystal's structure and ground state.", "The magnetic order is undecided, since the lowest states are too close to rank with confidence.", "The ground state leaves out spin–orbit coupling, which is strong on Rh, and can change or remove the moments, and with them the order and any gap."]}, "run_times": {"this_property": ["r²SCAN single point with electric field gradients, 2 runs (12 atoms, spin-polarised): 29 s (675 k-points) and 46 s (1,152 k-points) on 16 vCPUs (AMD EPYC)."]}}